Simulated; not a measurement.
{"formula": "Rb2SnH4", "space_group": "P2_1/m", "property": "Mössbauer parameters", "of": {"nucleus": "119Sn"}, "method": {"name": "r²SCAN", "program": "dft", "known_error": "In our tests its isomer shifts missed 27 measured ones by 0.12 mm/s on average, and its splittings were typically a quarter off, and too large for tin(II)."}, "notes": ["The parameters are for atoms at rest. Velocities are for the γ ray of 23.87 keV. The splitting has the sign of eQVzz, for the excited level's tabulated quadrupole moment Q of −132 mb (Stone, IAEA, INDC(NDS)-0833, 2021).", "The isomer shift is against CaSnO₃ or SnO₂, from the density at the nucleus by a straight line that is fitted to the measured shifts of 27 sites. How well it ranks similar crystals hasn't been tested.", "Spin–orbit coupling is left out, which can move the gradients at and beside Sn. In our tests it moved some heavy elements' by next to nothing, and Bi's in Bi₂Se₃ by over half.", "The remaining notes are on the crystal's structure and ground state.", "The gap in r²SCAN is typically 20 to 30% too narrow, by our tests."], "structure": {"cell": {"a": 5.026, "b": 5.993, "c": 10.777, "beta": 101.67}, "sites": [["Rb", "2e", 0.081, 0.25, 0.1653], ["Rb", "2e", 0.7677, 0.25, 0.5501], ["Sn", "2e", 0.4283, 0.25, 0.8753], ["H", "2e", 0.2132, 0.25, 0.424], ["H", "2e", 0.7833, 0.25, 0.8661], ["H", "4f", 0.3588, 0.0352, 0.7561]], "relaxed_in": "r²SCAN", "starting_structure": "a calculated one from the Alexandria database"}, "values": {"sites": {"Sn": {"isomer_shift_mm_per_s": 2.14, "quadrupole_splitting_mm_per_s": 1.95, "Vzz_1e21_V_per_m2": -23.5, "asymmetry": 0.1, "Vzz_axis": "at 54° to its shortest bond (to H)"}}}, "ground_state": {"method": "r²SCAN", "program": "dft", "energy_above_hull_meV_per_atom": 30, "magnetic_order": "none"}, "notes_on_the_results": {"notes": ["By Löwdin's projections, Sn's valence shell holds 1.51 s and 2.68 p electrons, of which the p orbital along the axis of Vzz holds 1.19 electrons, and the two across it 0.75 each on average. These counts move charge from anions to cations, so they compare only between sites with like neighbours, and to about 0.03 electron. In our tests such counts followed large changes of a gradient, but not always those of about 10%. In a few test crystals an s electron was worth about +3.6 mm/s of shift, and a p electron −0.4."]}, "run_times": {"this_property": ["r²SCAN single point with electric field gradients (14 atoms, 120 k-points): 20 s on 4 vCPUs (Intel Xeon).", "r²SCAN single point (14 atoms, 120 k-points): 17 s on 4 vCPUs (Intel Xeon).", "Together these used 2.5 vCPU-minutes."]}}